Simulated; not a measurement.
{"formula": "Sr3Cu2Au4", "space_group": "C2/m", "property": "Mössbauer parameters", "of": {"nucleus": "197Au"}, "method": {"name": "r²SCAN", "program": "dft", "known_error": "Those of linear gold(I) were 11 to 38% too small, and those of square-planar gold(III) up to 1.9 mm/s off, most of all where the measured one is near zero."}, "notes": ["Spin–orbit coupling is left out, which can move the gradients at and beside Au. In our tests it moved some heavy elements' by next to nothing, and Bi's in Bi₂Se₃ by over half.", "The line was fitted to shifts from −1.47 to +2.45 mm/s, so one outside that range may be further off."], "structure": {"cell": {"a": 11.378, "b": 4.522, "c": 8.917, "beta": 107.18}, "sites": [["Sr", "2a", 0, 0, 0], ["Sr", "4i", 0.3349, 0, 0.3327], ["Cu", "4i", 0.3897, 0, 0.7171], ["Au", "4i", 0.0612, 0, 0.3832], ["Au", "4i", 0.2851, 0, 0.9319]], "relaxed_in": "r²SCAN", "starting_structure": "a calculated one from the Alexandria database"}, "values": {"sites": {"Au1": {"isomer_shift_mm_per_s": null, "quadrupole_splitting_mm_per_s": 2.65, "Vzz_1e21_V_per_m2": 24.7, "asymmetry": 0.27, "Vzz_axis": "at 90° to its shortest bond (to Cu)"}, "Au2": {"isomer_shift_mm_per_s": null, "quadrupole_splitting_mm_per_s": 2.63, "Vzz_1e21_V_per_m2": 24.1, "asymmetry": 0.43, "Vzz_axis": "at 89° to its shortest bond (to Cu)"}}}, "ground_state": {"method": "r²SCAN", "program": "dft", "energy_above_hull_meV_per_atom": 36, "magnetic_order": "none"}, "notes_on_the_results": {"notes": ["The parameters are for atoms at rest. Velocities are for the γ ray of 77.3 keV. The splitting has the sign of eQVzz, for the ground level's tabulated quadrupole moment Q of +547 mb (Stone, IAEA, INDC(NDS)-0833, 2021). A site's number counts its element's sites in the structure's order.", "At Au1 the isomer shift comes out as +5.96 mm/s.", "At Au2 the isomer shift comes out as +5.84 mm/s.", "By Löwdin's projections in the DFT code, Au1's d orbitals hold 9.73 electrons, and dxy + dx²−y² − (dxz + dyz)/2 − dz² is −0.02, with z along the axis of Vzz; Au2's d orbitals hold 9.73 electrons, and dxy + dx²−y² − (dxz + dyz)/2 − dz² is −0.01, with z along the axis of Vzz. These counts move charge from anions to cations, so they compare only between sites with like neighbours, and to about 0.03 electron. A positive imbalance makes Vzz more positive, but uneven p orbitals, which aren't counted, often outweigh it.", "The isomer shift is against a source in Pt, from the density at the nucleus by a straight line that is fitted to the measured shifts of 12 sites. It misses those by nearly a fifth of their range, so the shift isn't given as a value."]}, "run_times": {"this_property": ["r²SCAN single point with electric field gradients (9 atoms, 1,920 k-points): 92 s on 16 vCPUs (Intel Xeon).", "r²SCAN single point with electric field gradients on a coarser k-mesh as a check (9 atoms, 972 k-points): 3.0 min on 4 vCPUs (Intel Xeon).", "r²SCAN single point (9 atoms, 480 k-points): 17 s on 16 vCPUs (AMD EPYC).", "Together these used 41 vCPU-minutes."]}}